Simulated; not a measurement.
{"formula": "Mg4W2O9", "space_group": "C2/c", "property": "dielectric response", "method": {"name": "r²SCAN+U (U = 3 eV on W) finite displacements for the vibrations and the Born charges, by forces and Berry phases, and HSE06 perturbation theory for the electronic permittivity, at 0 K, in its magnetic order", "program": "dft", "known_error": "In our tests of this method on magnetic insulators in which HSE06 gave a value, most of them with a U, the electronic permittivity was typically 5% from the measured one (12 crystals, whose mean errors reached 10%), and the static one typically 7% (15, many measured at room temperature, whose mean errors reached 21%), but no tested crystal had a moment on a 4d or 5d metal."}, "notes": ["Perturbation theory here doesn't take r²SCAN with spin, so the electronic permittivity is HSE06's, on the same structure.", "The indices and the reflectance, at normal incidence, hold well below the gap and above the vibrations, and the polarisability is by Clausius and Mossotti's relation. A single permittivity is a mean over directions, and the single index and the reflectance follow from the mean electronic permittivity. The principal indices are listed lowest first, and the birefringence is their spread.", "Tensors have x along a and y in the plane of a and b, and a Born tensor is that of the atom at its site's listed position, with a row for each direction of the field. An element's sites are numbered in the structure's order.", "The listed frequencies are harmonic, at Γ and transverse, with each degenerate set given once. Stability away from Γ wasn't calculated.", "The values leave out spin–orbit coupling.", "The remaining notes are on the crystal's structure and ground state.", "The gap in r²SCAN+U may be too narrow, but a U on Mo or W can also open a gap in a crystal that is really a metal.", "The magnetic orders were compared without spin–orbit coupling, which is strong on W, and can change which is lowest.", "r²SCAN+U can choose the wrong magnetic order, or give one to a crystal that really has none.", "A U can give moments to a compound with one d electron that really has none, as it does the metal SrVO₃, and VO₂, whose ions really pair."], "caution": "The crystal's structure or ground state is in some doubt; see the notes after the results.", "structure": {"cell": {"a": 8.996, "b": 5.123, "c": 13.932, "beta": 90.87}, "sites": [["Mg", "8f", 0.1694, 0.0043, 0.3109], ["Mg", "8f", 0.1724, 0.0027, 0.5177], ["W", "8f", 0.0031, 0.493, 0.6444], ["O", "4e", 0, 0.2174, 0.25], ["O", "8f", 0.0119, 0.1749, 0.9137], ["O", "8f", 0.1481, 0.3564, 0.751], ["O", "8f", 0.1549, 0.301, 0.4165], ["O", "8f", 0.1741, 0.3466, 0.0857]], "relaxed_in": "r²SCAN+U (U = 3 eV on W)", "starting_structure": "a calculated one from the Alexandria database"}, "values": {"static_permittivity": 12.4, "electronic_permittivity": 3.91, "ionic_permittivity": 8.46, "refractive_index": 1.98, "principal_refractive_indices": [1.944, 1.957, 2.029], "birefringence": 0.085, "reflectance_below_the_gap": 0.108, "electronic_polarisability_Å3_per_formula_unit": 18.9, "static_permittivity_tensor": [[12.1, 0, -0.2], [0, 11.1, 0], [-0.2, 0, 13.9]], "electronic_permittivity_tensor": [[3.83, 0, -0.01], [0, 3.78, 0], [-0.01, 0, 4.11]], "born_charges_e": [{"site": "Mg1", "mean": 2.08, "tensor": [[2.36, 0.02, -0.01], [-0.03, 2.39, 0.02], [0.04, 0.03, 1.5]]}, {"site": "Mg2", "mean": 2.5, "tensor": [[2.36, 0.06, -0.03], [-0.06, 2.37, 0.05], [-0.01, 0.08, 2.77]]}, {"site": "W", "mean": 4.9, "tensor": [[4.64, 0.05, 0.05], [-0.04, 5.12, 0.15], [0, 0.19, 4.93]]}, {"site": "O1", "mean": -2.14, "tensor": [[-1.38, 0, -0.09], [0, -2.64, 0], [-0.12, 0, -2.39]]}, {"site": "O2", "mean": -2.12, "tensor": [[-1.4, 0.21, -0.02], [0.24, -3.16, 0.84], [0.02, 1.06, -1.81]]}, {"site": "O3", "mean": -2.0, "tensor": [[-2.11, 0.57, 0.01], [0.67, -1.68, 0.15], [0.08, 0.2, -2.23]]}, {"site": "O4", "mean": -2.15, "tensor": [[-2.4, 0.83, -0.72], [0.82, -2.02, 0.34], [-0.83, 0.39, -2.01]]}, {"site": "O5", "mean": -2.14, "tensor": [[-2.76, 0.59, 0.77], [0.7, -1.7, -0.36], [0.77, -0.48, -1.95]]}], "infrared_active_frequencies_cm-1": [72, 87, 181, 187, 200, 205, 210, 222, 244, 282, 293, 299, 305, 312, 315, 329, 334, 335, 338, 360, 364, 376, 382, 386, 405, 407, 440, 443, 450, 479, 504, 510, 566, 578, 589, 591, 600, 613, 648, 653, 774, 814], "permittivity_that_each_adds": [0.1, 0.05, 0.03, 0.05, 0.4, 0.01, 0.01, 0.04, 0.04, 2.11, 0.08, 0.24, 0.63, 0.89, 0.06, 0.09, 0.01, 0.13, 0.09, 0.0, 0.01, 0.0, 0.51, 0.33, 0.1, 0.09, 0.24, 0.23, 0.21, 0.32, 0.0, 0.55, 0.0, 0.09, 0.11, 0.0, 0.2, 0.04, 0.02, 0.31, 0.06, 0.03], "other_optical_frequencies_cm-1": [76, 80, 105, 119, 138, 191, 201, 209, 228, 242, 264, 266, 270, 300, 300, 304, 314, 317, 320, 326, 342, 353, 365, 370, 372, 383, 383, 390, 418, 429, 435, 464, 474, 482, 515, 568, 581, 614, 644, 645, 672, 685, 686, 830, 832], "highest_polar_longitudinal_frequency_cm-1": 859}, "ground_state": {"method": "r²SCAN+U", "program": "dft", "energy_above_hull_meV_per_atom": 64, "magnetic_order": "ferromagnetic", "kind_of_order_is_decided_in_this_method": false}, "notes_on_the_results": {"notes": ["Of the 8.46 that the ions add to the mean permittivity, 2.11 comes from the vibration at 282 cm⁻¹ (kinetic energy 76% O and 21% Mg) and 0.89 from that at 312 cm⁻¹ (56% O and 42% Mg). The lowest vibration that adds 0.1 or more is at 72 cm⁻¹ (71% W, 16% O and 13% Mg), and adds 0.10. The polar vibrations' mean frequency, weighted by what each adds and taken over inverse squares, is 284 cm⁻¹.", "The lowest optical vibration's kinetic energy is 71% W, 16% O and 13% Mg, and the highest one's 96% O.", "The structure's symmetry forbids piezoelectricity.", "For comparison, the crystal was relaxed again and calculated wholly in PBEsol, with a U of 6.2 eV on W. Its volume there is 0.4% larger. Its gap on the k-mesh is then 2.09 eV. That gives a mean electronic permittivity of 4.03 and a static one of 12.5, with the lowest vibration at 72 cm⁻¹. That relaxation, and any run in PBEsol with phonons or Berry phases, count in this record's times, but not in its values.", "The remaining notes are on the crystal's structure and ground state.", "The lowest calculated mixture of competing phases rests on the fitted energy of W, with which that metal's compounds are usually off by 0.1 eV for each of its atoms, and seldom by over 0.3. Alloys and other metal-rich compounds of W are left out in r²SCAN+U, and one of them might lower the mixture.", "The magnetic order is undecided, since the lowest states are too close to rank with confidence.", "The gap depends on the order: in r²SCAN+U and on the same k-points, another state, with opposed spins and no net moment, has a gap that is 0.08 eV wider.", "A U works against bonds between atoms of Mo or W, and favours moments in their place. In this crystal, atoms of Mo or W have moments, and their polyhedra share edges or faces. Not all such neighbours really bond. But if these do, their moments, their couplings and the gap may be false, and a form with shorter bonds may be more stable. An oxide may also seem much more stable than it is: of 36 with such moments, the U lowered the energy above the hull in 28, and by over 100 meV per atom in 11."]}, "run_times": {"this_property": ["r²SCAN+U finite-difference Γ-point phonons with their ground state (30 atoms, 48 k-points, spin-polarised): 27 min on 16 vCPUs (AMD EPYC).", "r²SCAN+U single point with Berry-phase polarisation, 46 runs (30 atoms, 108 k-points, spin-polarised): 21 to 84 s each on 16 vCPUs (AMD EPYC), summing to 45 min.", "HSE06 single point (30 atoms, 16 k-points, spin-polarised): 3.2 min on 16 vCPUs (AMD EPYC).", "HSE06 DFPT permittivity and Born charges with their ground state (30 atoms, 16 k-points, further k-points of its own for the field's response, spin-polarised): 6.5 min on 32 vCPUs (AMD EPYC).", "PBEsol+U single point, 2 runs (30 atoms, 30 k-points, spin-polarised): 16 to 21 s each on 4 vCPUs (Intel Xeon 6975P-C).", "PBEsol+U search for the lowest filling of the orbitals (30 atoms, 9 k-points, spin-polarised, light settings): 2.9 min on 4 vCPUs (Intel Xeon 6975P-C).", "PBEsol+U relaxation, 2 runs (30 atoms, spin-polarised): 55 s (120 k-points, 2 steps) and 2.2 min (30 k-points, 11 steps) on 4 vCPUs (Intel Xeon 6975P-C).", "PBEsol+U single point with band energies, 3 runs (30 atoms, 120 k-points, spin-polarised): from 81 s (bands at 79 k-points) to 2.2 min (bands at 30 k-points) on 4 vCPUs, summing to 5.0 min.", "PBEsol+U DFPT Γ-point phonons, permittivity and Born charges with their ground state (30 atoms, 48 k-points, further k-points of its own for the field's response, spin-polarised): 4.0 min on 16 vCPUs (AMD EPYC).", "Together these used 26 vCPU-hours."]}}